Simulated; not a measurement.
{"formula": "C5H5ClCuN2O3", "space_group": "C2/c", "property": "effective masses", "method": {"name": "r²SCAN+rVV10 without spin–orbit coupling or phonons, as the bare bands' conductivity masses, averaged over each edge's carriers at 300 K", "program": "The DFT code and BoltzTraP2 26.3.1"}, "notes": ["A carrier's mass is the harmonic mean over directions.", "The distance to the next band is the least at one k-point, among the states within 0.1 eV of the edge.", "The moments are held in their order, which a real crystal may have lost at 300 K. Another order, even of nearly the same energy, can halve or double a heavy mass.", "Values are capped at 50 mₑ. A heavier mass is only rough, and the interpolation's noise can make it far too light.", "Coordinates of k are in the reciprocal axes of the conventional cell.", "The remaining notes are on the crystal's structure and ground state.", "r²SCAN binds monovalent Cu in oxides too weakly against divalent Cu and the metal, by about 0.1 eV for each Cu atom in our test against measurement. So it makes Cu₂O unstable against CuO and Cu, though the real one is stable. r²SCAN binds monovalent Cu in halides too weakly against divalent Cu and the metal, by 0.3 to 0.5 eV for each Cu atom in our tests against measurement. So it makes the real CuCl, CuBr and CuI unstable, and halides with less Cu too stable.", "Without a U, the gap in r²SCAN+rVV10 of a compound with moments on an open d shell can be several times too narrow.", "r²SCAN+rVV10 can choose the wrong magnetic order, or give one to a crystal that really has none."], "caution": "Some of these results are doubtful; see the notes after them.", "structure": {"cell": {"a": 17.973, "b": 6.124, "c": 13.295, "beta": 104.48}, "sites": [["Cu", "8f", 0.1168, 0.0653, 0.1432], ["C", "8f", 0.0838, 0.2027, 0.9203], ["C", "8f", 0.0896, 0.1714, 0.8193], ["C", "8f", 0.1373, 0.1355, 0.4642], ["C", "8f", 0.1395, 0.1718, 0.3619], ["C", "8f", 0.1691, 0.2921, 0.5509], ["O", "8f", 0.1624, 0.2289, 0.64], ["O", "8f", 0.2002, 0.4622, 0.5327], ["O", "8f", 0.2321, 0.2052, 0.1719], ["N", "8f", 0.1087, 0.0494, 0.9919], ["N", "8f", 0.1165, 0.0166, 0.2907], ["H", "8f", 0.0598, 0.35, 0.9444], ["H", "8f", 0.0738, 0.299, 0.7611], ["H", "8f", 0.1609, 0.3241, 0.3385], ["H", "8f", 0.227, 0.3404, 0.131], ["H", "8f", 0.2333, 0.2683, 0.76], ["Cl", "8f", 0.0377, 0.3508, 0.1321]], "relaxed_in": "r²SCAN+rVV10", "starting_structure": "a measured one from the Crystallography Open Database"}, "values": {"electron_mass_mₑ": "over 50", "electron_masses_by_direction_mₑ": {"along b": 19, "along c": "over 50", "normal to the bc plane": "over 50"}, "electron_density_of_states_mass_mₑ": 15, "effective_density_of_conduction_states_at_300_K_per_cm3": 1.4e+21, "conduction_bottom_at": "zone-boundary point k = (0.5, 0.5, 0)", "distance_to_the_next_conduction_band_of_its_spin_eV": 0.0, "hole_mass_mₑ": 21, "hole_masses_by_direction_mₑ": {"along b": 10, "at 2° from the normal to the ab plane": 26, "at 2° from a": "over 50"}, "hole_density_of_states_mass_mₑ": 11, "effective_density_of_valence_states_at_300_K_per_cm3": 9.1e+20, "valence_top_at": "Γ", "distance_to_the_next_valence_band_of_its_spin_eV": 0.0}, "ground_state": {"method": "r²SCAN+rVV10", "program": "dft", "energy_above_hull_meV_per_atom": 198, "magnetic_order": "antiferromagnetic", "kind_of_order_is_decided_in_this_method": false}, "notes_on_the_results": {"notes": ["Electrons, whose edge lies at the zone-boundary point k = (0.5, 0.5, 0): 18.9 mₑ along b, 300 along c and 2300 normal to the bc plane, with a harmonic mean of 53. Their density-of-states mass, with all bands and valleys, is 14.7 mₑ. At the edge's own wavevector, the next band of its spin lies 0.07 eV higher. Among the states within 0.1 eV of the edge, that vertical distance falls to zero.", "Holes, whose edge lies at Γ: 10.2 mₑ along b, 26.2 at 2° from the normal to the ab plane and 110 at 2° from a, with a harmonic mean of 20.7. Their density-of-states mass, with all bands and valleys, is 10.9 mₑ. At the edge's own wavevector, the next band of its spin lies 0.06 eV lower. Among the states within 0.1 eV of the edge, that vertical distance falls to zero.", "The gap of these bands, 1.63 eV, is well under HSE06's, 3.41, but HSE06 can overstate the gaps of such compounds, so either may be the nearer.", "The remaining notes are on the crystal's structure and ground state.", "Its volume ends 6% smaller than in the measured structure from which it began. The calculation leaves out thermal and zero-point expansion.", "The magnetic order is undecided, since the lowest states are too close to rank with confidence.", "The gap depends on the order: in r²SCAN+rVV10 and on the same k-points, another state, with a net moment of 0.5 μB per formula unit, has a gap that is 0.06 eV narrower."], "on_the_method": {"known_error": "We have no test on magnets or on bands as narrow as its electrons' and holes', whose masses depend strongly on the functional, and whose real carriers often hop as small polarons."}}, "run_times": {"this_property": ["r²SCAN+rVV10 single point with band energies, 5 runs (68 atoms, 60 k-points, spin-polarised): from 50 s (bands at 1 k-point) to 8.0 min (bands at 320 k-points) on 16 vCPUs (AMD EPYC), summing to 20 min.", "BoltzTraP2, band interpolation and Boltzmann transport (68 atoms, 18 bands, 71 irreducible k-points): 4 s on 4 vCPUs (AMD EPYC).", "Together these used 5.4 vCPU-hours."]}}